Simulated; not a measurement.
{"material": "amorphous SiO₂/largely crystalline HfO₂ with an oxide layer of 75% Nb and 25% Zr", "family": "dipole layers between amorphous silica and largely crystalline hafnia", "design": {"dopant": "Nb", "codopant": "Zr", "share": 25}, "added_cations_1e14_per_cm2": {"Nb": 5.44, "Zr": 1.81}, "method": "Learned potentials made this structure. NEP89 quenched the two films, and PET-MAD relaxed them, and then, with every mass set to 25 u, melted the middle of the stack at 5000 K, held it at 3200 K for 4.5 ps, cooled it to 1400 K in 9 ps and then to 100 K, and relaxed it. r²SCAN at 500 eV (PAW, Γ point, dipole correction) then relaxed it for up to 12 steps, towards 0.12 eV/Å. Atoms tagged 0 stayed where the potentials put them, and those tagged 2 moved as one body. The undoped stacks' and crystalline oxides' values were calculated beforehand in the DFT code, with the same PAW files. A threshold shift is the vacuum step of a blank, which is the same stack with a layer of HfO₂, less this stack's.", "check_against_measurements": "This method missed its check: for six elements, differences between mean shifts were 0.32 V off, where 0.25 was allowed and predicting no change gives 0.44. That supports a large change's direction, and not its size. The other quantities are unchecked. No measured shift was compared for Nb. No measured shift was compared for Zr.", "limits": "There is no silicon channel, gate metal or fixed charge, and the layer was put at the interface by hand. The potentials have no explicit long-range electrostatics. PET-MAD's energies favour large dipoles more than r²SCAN's do, so it probably exaggerates differences between layers. The slab's free faces can set its gap. The melt's height is fixed by an assumed volume for each oxide, which the added thickness mostly repeats.", "note": "This is one small glass. Its step scatters from glass to glass by 0.6 to 1.2 V, depending on the layer, so only the mean of many is a prediction. A state's shares are as the DFT code divides it among the atoms, and another division would give other shares.", "zero_of_the_shifts": "The blank only adds HfO₂ to HfO₂, which should shift nothing, yet its vacuum step lies 0.26 ± 0.05 V from that of the stack with no layer, for an unknown cause. So the zero of these shifts is unsure by about that much, and those from the blank were mostly more negative than the measured ones. This layer's mean shift is negative from the blank and positive from the stack with no layer, so the calculation doesn't show which way it moves a threshold.", "threshold_shift_of_all_cells_V": {"mean": -0.156, "standard_error": 0.06, "cells": 126, "mean_from_the_stack_with_no_layer": 0.112}, "r2SCAN": {"vacuum_step_hafnia_less_silica_eV": -0.992, "slab_gap_eV": 2.66, "highest_filled_state_shares": {"O": 0.96, "Si": 0.0, "Hf": 0.04, "Nb": 0.0, "Zr": 0.0}, "lowest_empty_state_shares": {"O": 0.3, "Si": 0.02, "Hf": 0.02, "Nb": 0.66, "Zr": 0.0}, "threshold_shift_V": -0.833, "largest_force_left_eV_per_angstrom": 0.045, "dopants": {"Nb": {"effective_coordination_number": 4.26, "oxygen_bond_angstrom": 1.9, "share_of_its_oxygens_on_Si": 0.23, "share_of_its_oxygens_on_Hf": 0.62}, "Zr": {"effective_coordination_number": 4.49, "oxygen_bond_angstrom": 2.019, "share_of_its_oxygens_on_Si": 0.22, "share_of_its_oxygens_on_Hf": 0.67}}, "Si_O_Si_bridges": 42, "oxygens_on_one_Si": 12, "O_O_bonds": 0}, "structure_from_the_learned_potentials": {"cell_angstrom": [10.5, 10.5, 30.0], "elements": "O Si O O O O O O Si Si O O O Si O O O Si O O Si O O O Si Si O Si Si Si Si O O O O O O Si Si O Si O Si O O O O O Si Si O O O Si O O O Si O O Si O Si O O Si Si O O O O O Hf O O O Hf O O O O O O O O O Hf O Hf O O O O O O O Hf O O O O O Hf O Hf O O O Hf O Hf Hf Hf O O O Hf O Hf Hf O O O Hf Hf O Hf O Hf O O Hf O O O Hf O Hf Hf Hf O Hf O O O Nb O O O Nb Nb O O Zr O O Nb O Nb O O O O O O Zr O O Nb O O", "tags": "110000110001111101010001101100011000100010010101110001001001010101101000212111222211222212122122111221111212222212121111211221222122111112122111111111111111111111111111111", "positions_angstrom": [[4.039, 2.92, 20.624], [0.727, 1.178, 9.43], [7.84, 9.416, 5.867], [8.157, 5.403, 7.657], [1.144, 0.239, 6.114], [3.814, 4.537, 5.854], [6.636, 8.436, 10.328], [6.791, 0.832, 9.899], [5.002, 1.686, 6.39], [2.759, 5.348, 6.817], [5.724, 2.92, 5.644], [4.594, 1.664, 12.33], [4.682, 10.105, 10.498], [4.453, 0.075, 12.05], [8.377, 3.758, 12.916], [5.489, 7.294, 12.488], [7.448, 3.324, 9.165], [1.086, 2.82, 11.668], [1.737, 1.59, 8.236], [2.986, 10.113, 12.526], [8.158, 5.497, 6.029], [0.932, 2.723, 5.916], [3.029, 6.828, 6.236], [7.625, 6.197, 11.546], [9.909, 8.316, 11.96], [9.995, 9.21, 8.92], [9.8, 8.532, 10.366], [8.185, 2.915, 18.635], [6.322, 9.556, 6.433], [4.019, 7.942, 6.851], [8.679, 4.283, 8.707], [5.415, 5.966, 10.171], [9.341, 4.875, 10.051], [1.177, 5.092, 6.716], [6.14, 9.698, 8.051], [0.122, 8.522, 5.871], [2.506, 3.361, 14.659], [4.744, 5.787, 8.713], [5.435, 4.437, 6.098], [9.903, 0.354, 8.969], [6.308, 7.003, 11.093], [5.652, 0.36, 5.773], [0.051, 3.935, 6.494], [2.618, 2.96, 11.149], [9.838, 3.474, 7.888], [5.139, 3.034, 10.241], [8.956, 8.503, 7.907], [1.519, 0.182, 10.459], [1.508, 0.02, 12.068], [6.227, 2.264, 9.299], [4.578, 7.365, 8.288], [5.369, 8.294, 6.019], [9.338, 4.465, 5.54], [5.442, 8.362, 13.711], [8.583, 6.984, 5.629], [2.973, 9.179, 6.761], [0.241, 2.42, 10.335], [1.333, 9.26, 6.718], [5.412, 1.902, 7.935], [10.036, 8.326, 15.241], [9.041, 8.372, 6.285], [5.482, 9.841, 13.057], [1.845, 1.586, 6.616], [8.599, 8.883, 12.752], [5.596, 4.886, 7.66], [4.187, 3.034, 11.546], [6.084, 9.845, 9.671], [3.397, 1.702, 6.207], [0.58, 9.289, 12.536], [3.217, 5.222, 8.4], [0.969, 8.95, 8.274], [6.674, 5.241, 5.399], [6.532, 7.815, 24.174], [5.384, 6.923, 16.626], [10.488, 6.077, 24.548], [6.775, 6.083, 20.448], [0.082, 8.147, 20.519], [1.198, 2.238, 20.177], [2.43, 9.573, 24.595], [5.234, 9.564, 24.544], [2.748, 4.317, 22.771], [0.029, 4.328, 22.584], [4.207, 9.332, 20.93], [6.932, 3.22, 19.643], [2.43, 6.067, 24.589], [8.004, 0.818, 22.783], [6.53, 0.816, 24.171], [7.676, 9.569, 24.601], [0.16, 4.059, 20.475], [0.035, 0.82, 22.587], [9.197, 4.27, 18.994], [10.48, 2.58, 24.538], [2.754, 0.818, 22.78], [2.715, 6.369, 16.811], [5.285, 7.81, 22.586], [8.007, 7.822, 22.79], [10.284, 9.41, 17.231], [3.126, 0.578, 18.768], [10.485, 5.752, 16.537], [5.278, 4.314, 22.578], [2.424, 2.572, 24.59], [9.198, 9.594, 20.961], [2.672, 9.426, 19.646], [1.733, 7.46, 19.584], [2.876, 2.478, 18.995], [0.037, 7.834, 22.595], [1.858, 4.553, 19.408], [8.001, 4.324, 22.778], [3.868, 6.067, 23.061], [7.671, 2.569, 24.589], [9.119, 6.072, 23.074], [1.28, 4.321, 24.167], [6.233, 4.936, 16.71], [5.283, 0.811, 22.583], [7.234, 4.739, 15.075], [5.233, 6.06, 24.54], [5.35, 7.722, 20.459], [2.949, 1.051, 15.429], [3.025, 6.037, 18.84], [7.977, 2.953, 14.815], [5.229, 2.568, 24.537], [4.32, 2.592, 17.404], [4.6, 4.506, 15.528], [1.286, 7.822, 24.178], [1.281, 0.821, 24.172], [6.789, 8.286, 19.071], [3.87, 9.568, 23.066], [7.676, 6.066, 24.599], [9.114, 2.573, 23.064], [4.108, 6.117, 20.811], [10.486, 9.58, 24.558], [3.865, 2.568, 23.06], [4.82, 4.967, 18.575], [1.506, 2.661, 17.309], [1.652, 8.604, 16.754], [3.751, 8.202, 16.537], [1.742, 6.238, 14.187], [6.526, 4.317, 24.166], [10.217, 0.812, 20.402], [9.123, 9.573, 23.078], [2.755, 7.82, 22.783], [5.489, 4.3, 20.405], [1.379, 9.656, 21.109], [9.777, 6.107, 20.828], [6.77, 8.404, 14.721], [1.081, 2.054, 15.678], [4.04, 7.951, 18.732], [5.307, 9.461, 16.891], [7.58, 3.254, 17.134], [8.452, 9.409, 14.567], [6.699, 8.283, 17.209], [9.565, 7.83, 18.707], [0.178, 0.442, 16.052], [8.39, 6.255, 19.214], [4.294, 4.327, 12.512], [8.231, 9.356, 16.678], [0.937, 6.919, 15.727], [8.992, 1.526, 18.789], [9.199, 5.091, 11.92], [9.988, 2.919, 15.179], [0.531, 10.062, 18.901], [9.366, 2.608, 21.043], [0.465, 4.17, 12.248], [4.114, 8.006, 14.57], [10.091, 6.765, 12.379], [3.34, 5.038, 14.099], [7.594, 6.336, 17.383], [1.041, 1.485, 12.685], [4.245, 2.402, 15.607], [5.982, 2.149, 15.01], [8.277, 0.676, 14.46]]}, "structure_after_r2SCAN": {"cell_angstrom": [10.5, 10.5, 30.0], "elements": "O Si O O O O O O Si Si O O O Si O O O Si O O Si O O O Si Si O Si Si Si Si O O O O O O Si Si O Si O Si O O O O O Si Si O O O Si O O O Si O O Si O Si O O Si Si O O O O O Hf O O O Hf O O O O O O O O O Hf O Hf O O O O O O O Hf O O O O O Hf O Hf O O O Hf O Hf Hf Hf O O O Hf O Hf Hf O O O Hf Hf O Hf O Hf O O Hf O O O Hf O Hf Hf Hf O Hf O O O Nb O O O Nb Nb O O Zr O O Nb O Nb O O O O O O Zr O O Nb O O", "tags": "110000110001111101010001101100011000100010010101110001001001010101101000212111222211222212122122111221111212222212121111211221222122111112122111111111111111111111111111111", "positions_angstrom": [[4.177, 3.384, 20.516], [0.717, 1.199, 9.427], [7.84, 9.416, 5.867], [8.157, 5.403, 7.657], [1.144, 0.239, 6.114], [3.814, 4.537, 5.854], [6.593, 8.499, 10.326], [6.784, 0.862, 9.903], [5.002, 1.686, 6.39], [2.759, 5.348, 6.817], [5.724, 2.92, 5.644], [4.595, 1.776, 12.267], [4.628, 10.202, 10.422], [4.465, 0.192, 11.977], [8.399, 3.923, 12.871], [5.526, 7.36, 12.492], [7.448, 3.324, 9.165], [1.091, 2.904, 11.614], [1.737, 1.59, 8.236], [3.025, 10.227, 12.524], [8.158, 5.497, 6.029], [0.932, 2.723, 5.916], [3.029, 6.828, 6.236], [7.663, 6.307, 11.478], [9.932, 8.416, 11.959], [9.995, 9.21, 8.92], [9.839, 8.525, 10.356], [8.318, 3.362, 18.512], [6.322, 9.556, 6.433], [4.019, 7.942, 6.851], [8.679, 4.283, 8.707], [5.417, 6.004, 10.168], [9.351, 4.922, 10.018], [1.177, 5.092, 6.716], [6.14, 9.698, 8.051], [0.122, 8.522, 5.871], [2.576, 3.624, 14.512], [4.744, 5.787, 8.713], [5.435, 4.437, 6.098], [9.903, 0.354, 8.969], [6.311, 7.057, 11.071], [5.652, 0.36, 5.773], [0.051, 3.935, 6.494], [2.613, 3.038, 11.068], [9.838, 3.474, 7.888], [5.123, 3.103, 10.164], [8.956, 8.503, 7.907], [1.54, 0.237, 10.452], [1.542, 0.112, 12.062], [6.221, 2.284, 9.287], [4.578, 7.365, 8.288], [5.369, 8.294, 6.019], [9.338, 4.465, 5.54], [5.532, 8.532, 13.627], [8.583, 6.984, 5.629], [2.973, 9.179, 6.761], [0.224, 2.452, 10.312], [1.333, 9.26, 6.718], [5.412, 1.902, 7.935], [10.13, 8.662, 15.116], [9.041, 8.372, 6.285], [5.582, 9.97, 12.891], [1.845, 1.586, 6.616], [8.624, 9.083, 12.653], [5.596, 4.886, 7.66], [4.177, 3.13, 11.467], [6.055, 9.894, 9.658], [3.397, 1.702, 6.207], [0.631, 9.367, 12.514], [3.217, 5.222, 8.4], [0.969, 8.95, 8.274], [6.674, 5.241, 5.399], [6.686, 8.304, 24.028], [5.422, 7.282, 16.517], [10.643, 6.565, 24.402], [6.896, 6.54, 20.306], [0.2, 8.616, 20.376], [1.329, 2.707, 20.043], [2.584, 10.062, 24.449], [5.389, 10.053, 24.398], [2.903, 4.806, 22.625], [0.184, 4.817, 22.438], [4.347, 9.808, 20.783], [7.074, 3.708, 19.519], [2.585, 6.556, 24.443], [8.159, 1.307, 22.638], [6.685, 1.304, 24.025], [7.831, 10.058, 24.455], [0.284, 4.524, 20.34], [0.19, 1.308, 22.442], [9.34, 4.71, 18.828], [10.635, 3.069, 24.392], [2.909, 1.306, 22.634], [2.769, 6.772, 16.735], [5.44, 8.298, 22.44], [8.162, 8.311, 22.644], [10.392, 9.772, 17.111], [3.212, 1.054, 18.65], [10.523, 6.141, 16.46], [5.432, 4.803, 22.432], [2.579, 3.06, 24.444], [9.339, 10.075, 20.817], [2.804, 9.888, 19.525], [1.855, 7.922, 19.468], [3.015, 2.95, 18.889], [0.192, 8.322, 22.449], [1.978, 5.009, 19.285], [8.156, 4.812, 22.632], [4.023, 6.555, 22.915], [7.826, 3.058, 24.444], [9.274, 6.561, 22.928], [1.435, 4.81, 24.022], [6.25, 5.312, 16.593], [5.438, 1.3, 22.437], [7.269, 5.064, 14.965], [5.388, 6.549, 24.394], [5.488, 8.201, 20.318], [3.045, 1.371, 15.425], [3.136, 6.494, 18.744], [8.019, 3.262, 14.814], [5.384, 3.056, 24.391], [4.487, 3.017, 17.306], [4.637, 4.85, 15.374], [1.441, 8.311, 24.032], [1.436, 1.31, 24.026], [6.905, 8.723, 18.909], [4.025, 10.057, 22.92], [7.831, 6.554, 24.453], [9.269, 3.062, 22.918], [4.25, 6.595, 20.673], [10.641, 10.069, 24.413], [4.02, 3.057, 22.914], [4.896, 5.367, 18.459], [1.635, 3.095, 17.193], [1.734, 8.984, 16.597], [3.811, 8.6, 16.401], [1.811, 6.487, 14.098], [6.681, 4.805, 24.02], [10.362, 1.278, 20.249], [9.278, 10.061, 22.932], [2.91, 8.309, 22.637], [5.625, 4.772, 20.286], [1.51, 10.125, 20.972], [9.885, 6.571, 20.685], [6.849, 8.617, 14.639], [1.158, 2.433, 15.596], [4.159, 8.402, 18.593], [5.389, 9.836, 16.707], [7.668, 3.637, 17.02], [8.526, 9.678, 14.454], [6.765, 8.646, 17.053], [9.674, 8.24, 18.565], [0.29, 0.811, 15.962], [8.509, 6.673, 19.062], [4.323, 4.453, 12.372], [8.323, 9.68, 16.535], [1.028, 7.24, 15.621], [9.127, 1.976, 18.653], [9.237, 5.215, 11.879], [10.051, 3.273, 15.129], [0.636, 10.464, 18.766], [9.501, 3.081, 20.894], [0.491, 4.268, 12.18], [4.168, 8.299, 14.461], [10.09, 6.879, 12.427], [3.402, 5.301, 13.911], [7.637, 6.704, 17.26], [1.075, 1.587, 12.656], [4.32, 2.729, 15.526], [6.052, 2.458, 14.93], [8.374, 0.941, 14.347]]}, "run_times": ["melt and quench of 2 cells with the learned potential PET-MAD, 64 runs (171 atoms): 4,089 to 6,558 s each on 4 vCPUs (AMD EPYC).", "r²SCAN relaxation, 128 runs (171 atoms): 105 to 1,025 s each on 16 vCPUs (AMD EPYC, Intel Xeon).", "HSE06 single point, 4 runs (171 atoms): 503 to 756 s each on 16 vCPUs (AMD EPYC)."]}